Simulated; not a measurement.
{"material": "amorphous Si₀.₈Ta₀.₂O₁.₂₈N₀.₅₅ on GaN", "family": "amorphous insulators on GaN and silicon carbide", "design": {"channel": "GaN", "host": "Si", "guest": "Ta", "share": 0.2, "nitrogen": 0.3}, "what": "one periodic stack of amorphous Si₀.₈Ta₀.₂O₁.₂₈N₀.₅₅ and GaN(0001), with two interfaces", "formula": "Ga120Ta9H18N147O63Si36", "method": "Quenched from the melt with the learned potential PET-MAD, and partly relaxed in r²SCAN with the channel's inner planes held. The barriers use this stack's line-up, HSE06 edges for the channel, and dielectric-dependent PBE0 edges for the vibrating glass. The channel is two mirrored halves, whose backs are capped with hydrogen and face each other across a gap.", "check_against_measurements": {"summary": "Barriers for holes were compared with 18 photoemission values from three groups, mostly of simple oxides on GaN. A change of insulator within one group's values was 0.63 eV off, against 1.03 eV for predicting no change, but among the metal oxides alone it was hardly better than predicting no change. Barriers for electrons failed the same check (1.6 eV off, no better than no change), and oxynitrides, the interface's own dipole and the other properties are unchecked.", "properties": {"barrier for holes": {"bar": "missed, with an error in a change of 0.63 eV, where 0.5 was allowed and predicting no change gives 1.03", "least_change_taken_as_resolved": "0.65 eV"}}, "failed": {"barrier for electrons": "an error in a change of 1.63 eV, against a bar of 0.50 and 1.60 for predicting no change"}}, "known_limit": "Against 12 measured cases on GaN and SiC, ten of this method's conduction edges were within about 0.8 eV, as often high as low. MgO's was about 3 eV too low, and that of an oxide of Al and Ti 1.5 eV too high. So a change in the barrier for electrons between insulators was no better than predicting none.", "caveats": ["By our own rule, a cell is partly crystallised if its cations' strongest Bragg peak is over half a perfect crystal's. Glassy ones have 0.15 to 0.4 of it, and some lie between.", "The hybrid's gaps of these glasses can miss those of real films by about 2 eV either way. Silica's is 9.9 eV against a measured 8.9 (Afanas'ev and Stesmans, 2000), and MgO's barriers on GaN are 2.3 eV for holes and 0.1 for electrons, against a measured 1.2 and 2.8 (Supardan and colleagues, 2019)."], "against_photoemission": "This very pair wasn't compared. In the check's SiO₂ on GaN, the barrier for holes is within 0.1 eV of the median of 2 series of measurements (whose values span 1.2 eV). Nitrogen moves the valence edge, and this design may miss by another amount.", "quench_ps": 13.8, "partly_crystallised": false, "strongest_bragg_peak_of_the_cations": 0.172, "barriers_ev": {"electrons": 1.754, "holes": 1.039}, "r2scan_gap_at_one_k_point_ev": 0.043, "largest_force_left_ev_angstrom": 0.108, "structure_from_learned_potential": {"lattice_angstrom": [[9.567, 5.524, 0.0], [-9.567, 5.524, 0.0], [0.0, 0.0, 47.678]], "sites_fractional": [["Ga", 0.007, 0.5049, 0.5869], ["Ga", 0.1815, 0.8304, 0.5895], ["Ga", 0.0056, 0.0028, 0.5842], ["Ga", 0.1739, 0.3389, 0.5911], ["Ga", 0.3372, 0.6637, 0.5852], ["Ga", 0.3343, 0.1661, 0.5892], ["Ga", 0.5069, 0.505, 0.5886], ["Ga", 0.6758, 0.8412, 0.591], ["Ga", 0.5029, 0.001, 0.5829], ["Ga", 0.6638, 0.3344, 0.5877], ["Ga", 0.8366, 0.6675, 0.5823], ["Ga", 0.8444, 0.1822, 0.5913], ["N", 0.1711, 0.6676, 0.573], ["N", 0.3381, 0.0029, 0.5737], ["N", 0.1693, 0.1705, 0.5753], ["N", 0.3387, 0.4976, 0.5745], ["N", 0.5086, 0.8365, 0.575], ["N", 0.4968, 0.3338, 0.5747], ["N", 0.6745, 0.676, 0.5743], ["N", 0.8404, 0.0102, 0.5769], ["N", 0.6721, 0.1691, 0.5758], ["N", 0.8337, 0.4996, 0.5744], ["N", 0.0096, 0.835, 0.5768], ["N", 0.0092, 0.3385, 0.5751], ["Ga", 0.1669, 0.6668, 0.533], ["Ga", 0.3331, 0.0008, 0.5331], ["Ga", 0.1685, 0.1694, 0.5339], ["Ga", 0.3333, 0.4982, 0.5339], ["Ga", 0.5013, 0.8329, 0.5334], ["Ga", 0.4988, 0.3334, 0.5341], ["Ga", 0.6657, 0.6675, 0.5334], ["Ga", 0.8328, 0.0016, 0.5345], ["Ga", 0.6688, 0.168, 0.5338], ["Ga", 0.8333, 0.4985, 0.533], ["Ga", 0.0026, 0.8341, 0.5333], ["Ga", 0.0019, 0.3335, 0.5344], ["N", 0.0, 0.5, 0.5206], ["N", 0.1667, 0.8333, 0.5206], ["N", 0.0, 0.0, 0.5206], ["N", 0.1667, 0.3333, 0.5206], ["N", 0.3333, 0.6667, 0.5206], ["N", 0.3333, 0.1667, 0.5206], ["N", 0.5, 0.5, 0.5206], ["N", 0.6667, 0.8333, 0.5206], ["N", 0.5, 0.0, 0.5206], ["N", 0.6667, 0.3333, 0.5206], ["N", 0.8333, 0.6667, 0.5206], ["N", 0.8333, 0.1667, 0.5206], ["Ga", 0.0, 0.5, 0.4795], ["Ga", 0.1667, 0.8333, 0.4795], ["Ga", 0.0, 0.0, 0.4795], ["Ga", 0.1667, 0.3333, 0.4795], ["Ga", 0.3333, 0.6667, 0.4795], ["Ga", 0.3333, 0.1667, 0.4795], ["Ga", 0.5, 0.5, 0.4795], ["Ga", 0.6667, 0.8333, 0.4795], ["Ga", 0.5, 0.0, 0.4795], ["Ga", 0.6667, 0.3333, 0.4795], ["Ga", 0.8333, 0.6667, 0.4795], ["Ga", 0.8333, 0.1667, 0.4795], ["N", 0.1667, 0.6667, 0.4661], ["N", 0.3333, 1.0, 0.4661], ["N", 0.1667, 0.1667, 0.4661], ["N", 0.3333, 0.5, 0.4661], ["N", 0.5, 0.8333, 0.4661], ["N", 0.5, 0.3333, 0.4661], ["N", 0.6667, 0.6667, 0.4661], ["N", 0.8333, 1.0, 0.4661], ["N", 0.6667, 0.1667, 0.4661], ["N", 0.8333, 0.5, 0.4661], ["N", 0.0, 0.8333, 0.4661], ["N", 1.0, 0.3333, 0.4661], ["Ga", 0.1667, 0.6667, 0.4251], ["Ga", 0.3333, 1.0, 0.4251], ["Ga", 0.1667, 0.1667, 0.4251], ["Ga", 0.3333, 0.5, 0.4251], ["Ga", 0.5, 0.8333, 0.4251], ["Ga", 0.5, 0.3333, 0.4251], ["Ga", 0.6667, 0.6667, 0.4251], ["Ga", 0.8333, 1.0, 0.4251], ["Ga", 0.6667, 0.1667, 0.4251], ["Ga", 0.8333, 0.5, 0.4251], ["Ga", 0.0, 0.8333, 0.4251], ["Ga", 1.0, 0.3333, 0.4251], ["N", 0.0, 0.5, 0.4116], ["N", 0.1667, 0.8333, 0.4116], ["N", 0.0, 0.0, 0.4116], ["N", 0.1667, 0.3333, 0.4116], ["N", 0.3333, 0.6667, 0.4116], ["N", 0.3333, 0.1667, 0.4116], ["N", 0.5, 0.5, 0.4116], ["N", 0.6667, 0.8333, 0.4116], ["N", 0.5, 0.0, 0.4116], ["N", 0.6667, 0.3333, 0.4116], ["N", 0.8333, 0.6667, 0.4116], ["N", 0.8333, 0.1667, 0.4116], ["Ga", 0.0, 0.5, 0.3706], ["Ga", 0.1667, 0.8333, 0.3706], ["Ga", 0.0, 0.0, 0.3706], ["Ga", 0.1667, 0.3333, 0.3706], ["Ga", 0.3333, 0.6667, 0.3706], ["Ga", 0.3333, 0.1667, 0.3706], ["Ga", 0.5, 0.5, 0.3706], ["Ga", 0.6667, 0.8333, 0.3706], ["Ga", 0.5, 0.0, 0.3706], ["Ga", 0.6667, 0.3333, 0.3706], ["Ga", 0.8333, 0.6667, 0.3706], ["Ga", 0.8333, 0.1667, 0.3706], ["N", 0.1667, 0.6667, 0.3572], ["N", 0.3333, 1.0, 0.3572], ["N", 0.1667, 0.1667, 0.3572], ["N", 0.3333, 0.5, 0.3572], ["N", 0.5, 0.8333, 0.3572], ["N", 0.5, 0.3333, 0.3572], ["N", 0.6667, 0.6667, 0.3572], ["N", 0.8333, 1.0, 0.3572], ["N", 0.6667, 0.1667, 0.3572], ["N", 0.8333, 0.5, 0.3572], ["N", 0.0, 0.8333, 0.3572], ["N", 1.0, 0.3333, 0.3572], ["H", 0.3333, 1.0, 0.3358], ["H", 0.1667, 0.1667, 0.3358], ["H", 0.3333, 0.5, 0.3358], ["H", 0.5, 0.8333, 0.3358], ["H", 0.6667, 0.6667, 0.3358], ["H", 0.6667, 0.1667, 0.3358], ["H", 0.8333, 0.5, 0.3358], ["H", 0.0, 0.8333, 0.3358], ["H", 1.0, 0.3333, 0.3358], ["Ga", 0.9994, 0.4959, 0.9993], ["Ga", 0.1652, 0.8288, 0.0069], ["Ga", 0.9928, 0.9922, 0.0033], ["Ga", 0.1667, 0.3266, 0.0035], ["Ga", 0.3297, 0.6681, 0.0029], ["Ga", 0.3247, 0.1727, 0.9999], ["Ga", 0.5023, 0.4959, 0.9983], ["Ga", 0.6591, 0.8301, 0.0013], ["Ga", 0.5022, 0.0031, 0.0044], ["Ga", 0.6732, 0.3283, 0.9994], ["Ga", 0.8263, 0.6628, 0.9996], ["Ga", 0.8399, 0.164, 0.9968], ["N", 0.1598, 0.6605, 0.0152], ["N", 0.3302, 0.004, 0.0117], ["N", 0.1586, 0.1595, 0.0158], ["N", 0.3344, 0.4982, 0.0113], ["N", 0.4969, 0.8341, 0.0159], ["N", 0.5029, 0.3297, 0.0118], ["N", 0.6601, 0.6627, 0.0139], ["N", 0.8267, 0.9952, 0.0138], ["N", 0.6741, 0.165, 0.014], ["N", 0.8334, 0.4989, 0.0121], ["N", 0.996, 0.8253, 0.014], ["N", 0.0015, 0.331, 0.0133], ["Ga", 0.165, 0.664, 0.0561], ["Ga", 0.334, 0.002, 0.0554], ["Ga", 0.1658, 0.1657, 0.0562], ["Ga", 0.3346, 0.4999, 0.0546], ["Ga", 0.5009, 0.8336, 0.056], ["Ga", 0.5016, 0.3337, 0.054], ["Ga", 0.6657, 0.6662, 0.0547], ["Ga", 0.8315, 0.0002, 0.0546], ["Ga", 0.6696, 0.1677, 0.0548], ["Ga", 0.8336, 0.5001, 0.054], ["Ga", 0.9976, 0.8317, 0.0556], ["Ga", 0.9989, 0.3324, 0.0546], ["N", 0.0, 0.5, 0.0679], ["N", 0.1667, 0.8333, 0.0679], ["N", 0.0, 0.0, 0.0679], ["N", 0.1667, 0.3333, 0.0679], ["N", 0.3333, 0.6667, 0.0679], ["N", 0.3333, 0.1667, 0.0679], ["N", 0.5, 0.5, 0.0679], ["N", 0.6667, 0.8333, 0.0679], ["N", 0.5, 0.0, 0.0679], ["N", 0.6667, 0.3333, 0.0679], ["N", 0.8333, 0.6667, 0.0679], ["N", 0.8333, 0.1667, 0.0679], ["Ga", 0.0, 0.5, 0.1089], ["Ga", 0.1667, 0.8333, 0.1089], ["Ga", 0.0, 0.0, 0.1089], ["Ga", 0.1667, 0.3333, 0.1089], ["Ga", 0.3333, 0.6667, 0.1089], ["Ga", 0.3333, 0.1667, 0.1089], ["Ga", 0.5, 0.5, 0.1089], ["Ga", 0.6667, 0.8333, 0.1089], ["Ga", 0.5, 0.0, 0.1089], ["Ga", 0.6667, 0.3333, 0.1089], ["Ga", 0.8333, 0.6667, 0.1089], ["Ga", 0.8333, 0.1667, 0.1089], ["N", 0.1667, 0.6667, 0.1224], ["N", 0.3333, 1.0, 0.1224], ["N", 0.1667, 0.1667, 0.1224], ["N", 0.3333, 0.5, 0.1224], ["N", 0.5, 0.8333, 0.1224], ["N", 0.5, 0.3333, 0.1224], ["N", 0.6667, 0.6667, 0.1224], ["N", 0.8333, 1.0, 0.1224], ["N", 0.6667, 0.1667, 0.1224], ["N", 0.8333, 0.5, 0.1224], ["N", 0.0, 0.8333, 0.1224], ["N", 1.0, 0.3333, 0.1224], ["Ga", 0.1667, 0.6667, 0.1634], ["Ga", 0.3333, 1.0, 0.1634], ["Ga", 0.1667, 0.1667, 0.1634], ["Ga", 0.3333, 0.5, 0.1634], ["Ga", 0.5, 0.8333, 0.1634], ["Ga", 0.5, 0.3333, 0.1634], ["Ga", 0.6667, 0.6667, 0.1634], ["Ga", 0.8333, 1.0, 0.1634], ["Ga", 0.6667, 0.1667, 0.1634], ["Ga", 0.8333, 0.5, 0.1634], ["Ga", 0.0, 0.8333, 0.1634], ["Ga", 1.0, 0.3333, 0.1634], ["N", 0.0, 0.5, 0.1768], ["N", 0.1667, 0.8333, 0.1768], ["N", 0.0, 0.0, 0.1768], ["N", 0.1667, 0.3333, 0.1768], ["N", 0.3333, 0.6667, 0.1768], ["N", 0.3333, 0.1667, 0.1768], ["N", 0.5, 0.5, 0.1768], ["N", 0.6667, 0.8333, 0.1768], ["N", 0.5, 0.0, 0.1768], ["N", 0.6667, 0.3333, 0.1768], ["N", 0.8333, 0.6667, 0.1768], ["N", 0.8333, 0.1667, 0.1768], ["Ga", 0.0, 0.5, 0.2179], ["Ga", 0.1667, 0.8333, 0.2179], ["Ga", 0.0, 0.0, 0.2179], ["Ga", 0.1667, 0.3333, 0.2179], ["Ga", 0.3333, 0.6667, 0.2179], ["Ga", 0.3333, 0.1667, 0.2179], ["Ga", 0.5, 0.5, 0.2179], ["Ga", 0.6667, 0.8333, 0.2179], ["Ga", 0.5, 0.0, 0.2179], ["Ga", 0.6667, 0.3333, 0.2179], ["Ga", 0.8333, 0.6667, 0.2179], ["Ga", 0.8333, 0.1667, 0.2179], ["N", 0.1667, 0.6667, 0.2313], ["N", 0.3333, 1.0, 0.2313], ["N", 0.1667, 0.1667, 0.2313], ["N", 0.3333, 0.5, 0.2313], ["N", 0.5, 0.8333, 0.2313], ["N", 0.5, 0.3333, 0.2313], ["N", 0.6667, 0.6667, 0.2313], ["N", 0.8333, 1.0, 0.2313], ["N", 0.6667, 0.1667, 0.2313], ["N", 0.8333, 0.5, 0.2313], ["N", 0.0, 0.8333, 0.2313], ["N", 1.0, 0.3333, 0.2313], ["H", 0.3333, 1.0, 0.2527], ["H", 0.1667, 0.1667, 0.2527], ["H", 0.3333, 0.5, 0.2527], ["H", 0.5, 0.8333, 0.2527], ["H", 0.6667, 0.6667, 0.2527], ["H", 0.6667, 0.1667, 0.2527], ["H", 0.8333, 0.5, 0.2527], ["H", 0.0, 0.8333, 0.2527], ["H", 1.0, 0.3333, 0.2527], ["N", 0.4749, 0.8936, 0.8232], ["N", 0.9444, 0.9101, 0.8646], ["N", 0.9168, 0.0483, 0.8288], ["N", 0.1226, 0.3747, 0.9172], ["O", 0.0921, 0.5191, 0.7921], ["N", 0.2428, 0.846, 0.627], ["O", 0.6237, 0.9095, 0.8862], ["Si", 0.2122, 0.9676, 0.6424], ["Si", 0.6115, 0.6068, 0.8455], ["N", 0.8778, 0.3509, 0.7583], ["Si", 0.4681, 0.8403, 0.9531], ["O", 0.4788, 0.1745, 0.8151], ["Si", 0.499, 0.3995, 0.8845], ["O", 0.9388, 0.7053, 0.9029], ["N", 0.5555, 0.7092, 0.6707], ["N", 0.7048, 0.0115, 0.6805], ["Si", 0.7583, 0.6007, 0.7964], ["O", 0.7258, 0.2108, 0.7145], ["O", 0.6841, 0.1425, 0.8634], ["Ta", 0.5121, 0.1219, 0.8515], ["Si", 0.927, 0.164, 0.8039], ["Si", 0.649, 0.4724, 0.7401], ["Si", 0.3963, 0.6246, 0.687], ["Si", 0.2838, 0.6264, 0.7417], ["O", 0.0396, 0.8915, 0.642], ["O", 0.506, 0.2672, 0.8704], ["O", 0.9147, 0.572, 0.8579], ["Ta", 0.8928, 0.0378, 0.6923], ["N", 0.6047, 0.8089, 0.9615], ["O", 0.6042, 0.3158, 0.752], ["O", 0.3314, 0.652, 0.6226], ["O", 0.5516, 0.5465, 0.6252], ["N", 0.878, 0.752, 0.8162], ["O", 0.8628, 0.2385, 0.6282], ["Si", 0.8882, 0.9992, 0.7509], ["Ta", 0.3164, 0.1761, 0.8058], ["Si", 0.4052, 0.322, 0.9434], ["Ta", 0.2501, 0.4497, 0.7937], ["Si", 0.9107, 0.4086, 0.7899], ["O", 0.8477, 0.0622, 0.7773], ["O", 0.1515, 0.6033, 0.7219], ["O", 0.362, 0.7052, 0.8723], ["O", 0.0851, 0.7702, 0.768], ["Si", 0.3272, 0.7691, 0.6417], ["N", 0.1412, 0.7353, 0.8217], ["Si", 0.8377, 0.8668, 0.8336], ["Si", 0.7565, 0.333, 0.7372], ["O", 0.3258, 0.7375, 0.9685], ["Si", 0.3328, 0.0559, 0.7044], ["N", 0.6795, 0.5222, 0.8925], ["N", 0.7201, 0.651, 0.8742], ["O", 0.056, 0.4086, 0.667], ["O", 0.5109, 0.4814, 0.9567], ["Si", 0.4817, 0.7687, 0.8963], ["Ta", 0.599, 0.7161, 0.7458], ["Si", 0.4363, 0.3783, 0.694], ["O", 0.0504, 0.1773, 0.673], ["N", 0.2857, 0.688, 0.6744], ["O", 0.9801, 0.9726, 0.9656], ["O", 0.1299, 0.2238, 0.8705], ["Ta", 0.9275, 0.0417, 0.9359], ["N", 0.81, 0.8501, 0.9183], ["N", 0.35, 0.9701, 0.8652], ["O", 0.5779, 0.1681, 0.6671], ["Si", 0.1529, 0.6942, 0.7867], ["O", 0.6216, 0.1246, 0.9153], ["Si", 0.6151, 0.0982, 0.693], ["N", 0.7021, 0.8437, 0.63], ["O", 0.1028, 0.1218, 0.9186], ["O", 0.4907, 0.9009, 0.6448], ["Si", 0.616, 0.877, 0.6564], ["O", 0.3627, 0.3566, 0.798], ["Si", 0.6474, 0.6773, 0.6446], ["O", 0.5311, 0.4876, 0.7206], ["O", 0.4642, 0.211, 0.9418], ["Si", 0.8647, 0.7922, 0.8906], ["Si", 0.1605, 0.3417, 0.6621], ["Si", 0.8535, 0.5446, 0.8904], ["O", 0.515, 0.0085, 0.9629], ["O", 0.1851, 0.0963, 0.834], ["O", 0.8735, 0.428, 0.9064], ["O", 0.6213, 0.3255, 0.6238], ["O", 0.5572, 0.3947, 0.6722], ["O", 0.2454, 0.0488, 0.777], ["Si", 0.7018, 0.0759, 0.8927], ["Si", 0.9287, 0.3873, 0.6451], ["O", 0.5701, 0.7847, 0.7794], ["Ta", 0.6587, 0.6953, 0.9397], ["O", 0.8778, 0.277, 0.8117], ["O", 0.2102, 0.9616, 0.7269], ["O", 0.4618, 0.0241, 0.7093], ["N", 0.6872, 0.603, 0.764], ["Si", 0.0488, 0.0795, 0.8526], ["N", 0.3201, 0.4366, 0.6825], ["N", 0.8678, 0.5309, 0.8015], ["O", 0.5167, 0.6567, 0.9103], ["O", 0.7042, 0.2891, 0.9623], ["O", 0.7802, 0.667, 0.9627], ["O", 0.8576, 0.1354, 0.904], ["O", 0.1889, 0.3352, 0.6293], ["O", 0.9134, 0.8837, 0.6867], ["O", 0.0168, 0.4811, 0.9614], ["Si", 0.644, 0.3284, 0.6567], ["O", 0.3797, 0.6189, 0.8147], ["O", 0.9955, 0.9442, 0.7585], ["O", 0.9985, 0.5198, 0.6242], ["N", 0.0293, 0.7044, 0.6816], ["O", 0.0941, 0.2624, 0.7982], ["N", 0.6518, 0.7711, 0.833], ["O", 0.6288, 0.5229, 0.819], ["O", 0.2851, 0.2514, 0.9675], ["Si", 0.184, 0.2769, 0.903], ["O", 0.2762, 0.1105, 0.6249], ["Si", 0.13, 0.925, 0.7565], ["Si", 0.945, 0.7758, 0.6668], ["Si", 0.5812, 0.1643, 0.9448], ["Ta", 0.3158, 0.8075, 0.8459], ["O", 0.7889, 0.6716, 0.6535], ["N", 0.89, 0.1728, 0.9579], ["Si", 0.523, 0.776, 0.8126], ["Ta", 0.9586, 0.3492, 0.9327], ["O", 0.4271, 0.8318, 0.9208], ["O", 0.9667, 0.122, 0.7269], ["O", 0.8103, 0.3982, 0.6635], ["O", 0.7762, 0.4792, 0.7214], ["O", 0.2902, 0.7307, 0.7676], ["N", 0.4329, 0.6849, 0.7218], ["N", 0.2725, 0.4829, 0.757], ["O", 0.3643, 0.2182, 0.706], ["Si", 0.1362, 0.6553, 0.691], ["N", 0.3648, 0.3389, 0.9089], ["Si", 0.9589, 0.6552, 0.8279], ["O", 0.4669, 0.4829, 0.8598], ["N", 0.7499, 0.8765, 0.7323], ["O", 0.2681, 0.9977, 0.6741]]}, "structure_after_r2scan": {"lattice_angstrom": [[9.567, 5.524, 0.0], [-9.567, 5.524, 0.0], [0.0, 0.0, 47.678]], "sites_fractional": [["Ga", 0.005, 0.5052, 0.5869], ["Ga", 0.1782, 0.8303, 0.5891], ["Ga", 0.0049, 0.0035, 0.5856], ["Ga", 0.1724, 0.3388, 0.5904], ["Ga", 0.3352, 0.6631, 0.5855], ["Ga", 0.331, 0.1649, 0.5887], ["Ga", 0.5051, 0.5041, 0.5888], ["Ga", 0.6747, 0.841, 0.5907], ["Ga", 0.5016, 0.0003, 0.5843], ["Ga", 0.6631, 0.3354, 0.5878], ["Ga", 0.836, 0.6671, 0.5837], ["Ga", 0.8429, 0.1826, 0.5914], ["N", 0.1698, 0.6677, 0.573], ["N", 0.3373, 0.0024, 0.574], ["N", 0.1674, 0.1707, 0.5749], ["N", 0.3378, 0.4982, 0.5744], ["N", 0.5065, 0.8358, 0.5752], ["N", 0.4951, 0.3331, 0.5748], ["N", 0.6733, 0.675, 0.5746], ["N", 0.8394, 0.0107, 0.577], ["N", 0.6703, 0.1694, 0.5762], ["N", 0.8326, 0.4997, 0.5741], ["N", 0.008, 0.8357, 0.5765], ["N", 0.0075, 0.3388, 0.5751], ["Ga", 0.1667, 0.6668, 0.5331], ["Ga", 0.3334, 0.0007, 0.5334], ["Ga", 0.1677, 0.1688, 0.5339], ["Ga", 0.3333, 0.4984, 0.5339], ["Ga", 0.501, 0.833, 0.5337], ["Ga", 0.4985, 0.3333, 0.5342], ["Ga", 0.6661, 0.6675, 0.5337], ["Ga", 0.8332, 0.0019, 0.5347], ["Ga", 0.6683, 0.1678, 0.5341], ["Ga", 0.8332, 0.499, 0.5332], ["Ga", 0.0022, 0.8341, 0.5336], ["Ga", 0.0016, 0.3337, 0.5344], ["N", 0.0, 0.5, 0.5206], ["N", 0.1667, 0.8333, 0.5206], ["N", 0.0, 0.0, 0.5206], ["N", 0.1667, 0.3333, 0.5206], ["N", 0.3333, 0.6667, 0.5206], ["N", 0.3333, 0.1667, 0.5206], ["N", 0.5, 0.5, 0.5206], ["N", 0.6667, 0.8333, 0.5206], ["N", 0.5, 0.0, 0.5206], ["N", 0.6667, 0.3333, 0.5206], ["N", 0.8333, 0.6667, 0.5206], ["N", 0.8333, 0.1667, 0.5206], ["Ga", 0.0, 0.5, 0.4795], ["Ga", 0.1667, 0.8333, 0.4795], ["Ga", 0.0, 0.0, 0.4795], ["Ga", 0.1667, 0.3333, 0.4795], ["Ga", 0.3333, 0.6667, 0.4795], ["Ga", 0.3333, 0.1667, 0.4795], ["Ga", 0.5, 0.5, 0.4795], ["Ga", 0.6667, 0.8333, 0.4795], ["Ga", 0.5, 0.0, 0.4795], ["Ga", 0.6667, 0.3333, 0.4795], ["Ga", 0.8333, 0.6667, 0.4795], ["Ga", 0.8333, 0.1667, 0.4795], ["N", 0.1667, 0.6667, 0.4661], ["N", 0.3333, 1.0, 0.4661], ["N", 0.1667, 0.1667, 0.4661], ["N", 0.3333, 0.5, 0.4661], ["N", 0.5, 0.8333, 0.4661], ["N", 0.5, 0.3333, 0.4661], ["N", 0.6667, 0.6667, 0.4661], ["N", 0.8333, 1.0, 0.4661], ["N", 0.6667, 0.1667, 0.4661], ["N", 0.8333, 0.5, 0.4661], ["N", 0.0, 0.8333, 0.4661], ["N", 1.0, 0.3333, 0.4661], ["Ga", 0.1667, 0.6667, 0.4251], ["Ga", 0.3333, 1.0, 0.4251], ["Ga", 0.1667, 0.1667, 0.4251], ["Ga", 0.3333, 0.5, 0.4251], ["Ga", 0.5, 0.8333, 0.4251], ["Ga", 0.5, 0.3333, 0.4251], ["Ga", 0.6667, 0.6667, 0.4251], ["Ga", 0.8333, 1.0, 0.4251], ["Ga", 0.6667, 0.1667, 0.4251], ["Ga", 0.8333, 0.5, 0.4251], ["Ga", 0.0, 0.8333, 0.4251], ["Ga", 1.0, 0.3333, 0.4251], ["N", 0.0, 0.5, 0.4116], ["N", 0.1667, 0.8333, 0.4116], ["N", 0.0, 0.0, 0.4116], ["N", 0.1667, 0.3333, 0.4116], ["N", 0.3333, 0.6667, 0.4116], ["N", 0.3333, 0.1667, 0.4116], ["N", 0.5, 0.5, 0.4116], ["N", 0.6667, 0.8333, 0.4116], ["N", 0.5, 0.0, 0.4116], ["N", 0.6667, 0.3333, 0.4116], ["N", 0.8333, 0.6667, 0.4116], ["N", 0.8333, 0.1667, 0.4116], ["Ga", 0.0, 0.5, 0.3706], ["Ga", 0.1667, 0.8333, 0.3706], ["Ga", 0.0, 0.0, 0.3706], ["Ga", 0.1667, 0.3333, 0.3706], ["Ga", 0.3333, 0.6667, 0.3706], ["Ga", 0.3333, 0.1667, 0.3706], ["Ga", 0.5, 0.5, 0.3706], ["Ga", 0.6667, 0.8333, 0.3706], ["Ga", 0.5, 0.0, 0.3706], ["Ga", 0.6667, 0.3333, 0.3706], ["Ga", 0.8333, 0.6667, 0.3706], ["Ga", 0.8333, 0.1667, 0.3706], ["N", 0.1667, 0.6667, 0.3572], ["N", 0.3333, 1.0, 0.3572], ["N", 0.1667, 0.1667, 0.3572], ["N", 0.3333, 0.5, 0.3572], ["N", 0.5, 0.8333, 0.3572], ["N", 0.5, 0.3333, 0.3572], ["N", 0.6667, 0.6667, 0.3572], ["N", 0.8333, 1.0, 0.3572], ["N", 0.6667, 0.1667, 0.3572], ["N", 0.8333, 0.5, 0.3572], ["N", 0.0, 0.8333, 0.3572], ["N", 1.0, 0.3333, 0.3572], ["H", 0.3333, 1.0, 0.3358], ["H", 0.1667, 0.1667, 0.3358], ["H", 0.3333, 0.5, 0.3358], ["H", 0.5, 0.8333, 0.3358], ["H", 0.6667, 0.6667, 0.3358], ["H", 0.6667, 0.1667, 0.3358], ["H", 0.8333, 0.5, 0.3358], ["H", 0.0, 0.8333, 0.3358], ["H", 1.0, 0.3333, 0.3358], ["Ga", 0.0016, 0.4983, 0.9992], ["Ga", 0.1603, 0.8289, 0.9956], ["Ga", 0.9916, 0.9903, 0.0032], ["Ga", 0.1694, 0.3249, 0.0011], ["Ga", 0.3266, 0.6667, 0.0033], ["Ga", 0.3225, 0.1696, 0.0002], ["Ga", 0.5011, 0.4968, 0.9985], ["Ga", 0.6585, 0.8321, 0.0016], ["Ga", 0.499, 0.0039, 0.0048], ["Ga", 0.6714, 0.3283, 0.9993], ["Ga", 0.8277, 0.6653, 0.9996], ["Ga", 0.8399, 0.1652, 0.9969], ["N", 0.1594, 0.6633, 0.0144], ["N", 0.3299, 0.0047, 0.0123], ["N", 0.157, 0.1584, 0.0157], ["N", 0.3338, 0.4972, 0.0118], ["N", 0.4956, 0.8348, 0.0158], ["N", 0.5014, 0.3305, 0.0117], ["N", 0.6588, 0.6638, 0.0138], ["N", 0.8263, 0.9966, 0.0139], ["N", 0.6736, 0.1656, 0.0139], ["N", 0.832, 0.4982, 0.0119], ["N", 0.9935, 0.8254, 0.0141], ["N", 0.004, 0.3313, 0.0127], ["Ga", 0.1644, 0.6666, 0.0546], ["Ga", 0.331, 0.9999, 0.0541], ["Ga", 0.1654, 0.1656, 0.0558], ["Ga", 0.3337, 0.4995, 0.0542], ["Ga", 0.5002, 0.8336, 0.0559], ["Ga", 0.5008, 0.3329, 0.0538], ["Ga", 0.666, 0.6664, 0.0545], ["Ga", 0.8321, 0.0004, 0.0545], ["Ga", 0.6691, 0.1673, 0.0546], ["Ga", 0.8337, 0.5004, 0.0537], ["Ga", 0.9996, 0.8315, 0.0544], ["Ga", 0.0002, 0.333, 0.0539], ["N", 0.0, 0.5, 0.0679], ["N", 0.1667, 0.8333, 0.0679], ["N", 0.0, 0.0, 0.0679], ["N", 0.1667, 0.3333, 0.0679], ["N", 0.3333, 0.6667, 0.0679], ["N", 0.3333, 0.1667, 0.0679], ["N", 0.5, 0.5, 0.0679], ["N", 0.6667, 0.8333, 0.0679], ["N", 0.5, 0.0, 0.0679], ["N", 0.6667, 0.3333, 0.0679], ["N", 0.8333, 0.6667, 0.0679], ["N", 0.8333, 0.1667, 0.0679], ["Ga", 0.0, 0.5, 0.1089], ["Ga", 0.1667, 0.8333, 0.1089], ["Ga", 0.0, 0.0, 0.1089], ["Ga", 0.1667, 0.3333, 0.1089], ["Ga", 0.3333, 0.6667, 0.1089], ["Ga", 0.3333, 0.1667, 0.1089], ["Ga", 0.5, 0.5, 0.1089], ["Ga", 0.6667, 0.8333, 0.1089], ["Ga", 0.5, 0.0, 0.1089], ["Ga", 0.6667, 0.3333, 0.1089], ["Ga", 0.8333, 0.6667, 0.1089], ["Ga", 0.8333, 0.1667, 0.1089], ["N", 0.1667, 0.6667, 0.1224], ["N", 0.3333, 1.0, 0.1224], ["N", 0.1667, 0.1667, 0.1224], ["N", 0.3333, 0.5, 0.1224], ["N", 0.5, 0.8333, 0.1224], ["N", 0.5, 0.3333, 0.1224], ["N", 0.6667, 0.6667, 0.1224], ["N", 0.8333, 1.0, 0.1224], ["N", 0.6667, 0.1667, 0.1224], ["N", 0.8333, 0.5, 0.1224], ["N", 0.0, 0.8333, 0.1224], ["N", 1.0, 0.3333, 0.1224], ["Ga", 0.1667, 0.6667, 0.1634], ["Ga", 0.3333, 1.0, 0.1634], ["Ga", 0.1667, 0.1667, 0.1634], ["Ga", 0.3333, 0.5, 0.1634], ["Ga", 0.5, 0.8333, 0.1634], ["Ga", 0.5, 0.3333, 0.1634], ["Ga", 0.6667, 0.6667, 0.1634], ["Ga", 0.8333, 1.0, 0.1634], ["Ga", 0.6667, 0.1667, 0.1634], ["Ga", 0.8333, 0.5, 0.1634], ["Ga", 0.0, 0.8333, 0.1634], ["Ga", 1.0, 0.3333, 0.1634], ["N", 0.0, 0.5, 0.1768], ["N", 0.1667, 0.8333, 0.1768], ["N", 0.0, 0.0, 0.1768], ["N", 0.1667, 0.3333, 0.1768], ["N", 0.3333, 0.6667, 0.1768], ["N", 0.3333, 0.1667, 0.1768], ["N", 0.5, 0.5, 0.1768], ["N", 0.6667, 0.8333, 0.1768], ["N", 0.5, 0.0, 0.1768], ["N", 0.6667, 0.3333, 0.1768], ["N", 0.8333, 0.6667, 0.1768], ["N", 0.8333, 0.1667, 0.1768], ["Ga", 0.0, 0.5, 0.2179], ["Ga", 0.1667, 0.8333, 0.2179], ["Ga", 0.0, 0.0, 0.2179], ["Ga", 0.1667, 0.3333, 0.2179], ["Ga", 0.3333, 0.6667, 0.2179], ["Ga", 0.3333, 0.1667, 0.2179], ["Ga", 0.5, 0.5, 0.2179], ["Ga", 0.6667, 0.8333, 0.2179], ["Ga", 0.5, 0.0, 0.2179], ["Ga", 0.6667, 0.3333, 0.2179], ["Ga", 0.8333, 0.6667, 0.2179], ["Ga", 0.8333, 0.1667, 0.2179], ["N", 0.1667, 0.6667, 0.2313], ["N", 0.3333, 1.0, 0.2313], ["N", 0.1667, 0.1667, 0.2313], ["N", 0.3333, 0.5, 0.2313], ["N", 0.5, 0.8333, 0.2313], ["N", 0.5, 0.3333, 0.2313], ["N", 0.6667, 0.6667, 0.2313], ["N", 0.8333, 1.0, 0.2313], ["N", 0.6667, 0.1667, 0.2313], ["N", 0.8333, 0.5, 0.2313], ["N", 0.0, 0.8333, 0.2313], ["N", 1.0, 0.3333, 0.2313], ["H", 0.3333, 1.0, 0.2527], ["H", 0.1667, 0.1667, 0.2527], ["H", 0.3333, 0.5, 0.2527], ["H", 0.5, 0.8333, 0.2527], ["H", 0.6667, 0.6667, 0.2527], ["H", 0.6667, 0.1667, 0.2527], ["H", 0.8333, 0.5, 0.2527], ["H", 0.0, 0.8333, 0.2527], ["H", 1.0, 0.3333, 0.2527], ["N", 0.4686, 0.8951, 0.8243], ["N", 0.9302, 0.903, 0.8644], ["N", 0.9058, 0.0421, 0.8282], ["N", 0.1107, 0.3668, 0.9172], ["O", 0.0787, 0.5116, 0.7912], ["N", 0.2303, 0.8443, 0.6272], ["O", 0.6142, 0.9096, 0.8859], ["Si", 0.2005, 0.967, 0.642], ["Si", 0.5993, 0.5998, 0.8457], ["N", 0.8619, 0.3404, 0.7578], ["Si", 0.465, 0.8385, 0.953], ["O", 0.4553, 0.1611, 0.8138], ["Si", 0.4858, 0.3879, 0.8833], ["O", 0.9247, 0.6963, 0.9029], ["N", 0.5454, 0.7118, 0.6702], ["N", 0.6951, 0.0143, 0.679], ["Si", 0.7454, 0.5922, 0.7968], ["O", 0.7169, 0.216, 0.7121], ["O", 0.6696, 0.1417, 0.8632], ["Ta", 0.4937, 0.106, 0.8497], ["Si", 0.9169, 0.1563, 0.8028], ["Si", 0.6373, 0.4684, 0.7403], ["Si", 0.387, 0.627, 0.6867], ["Si", 0.2699, 0.621, 0.7411], ["O", 0.0276, 0.8925, 0.6416], ["O", 0.4829, 0.2516, 0.869], ["O", 0.9118, 0.5713, 0.8574], ["Ta", 0.8864, 0.0437, 0.6891], ["N", 0.6087, 0.8177, 0.9615], ["O", 0.5911, 0.309, 0.7505], ["O", 0.3166, 0.6486, 0.6228], ["O", 0.5368, 0.5476, 0.6255], ["N", 0.8658, 0.7446, 0.816], ["O", 0.8577, 0.2384, 0.6285], ["Si", 0.868, 0.9858, 0.749], ["Ta", 0.2976, 0.172, 0.8054], ["Si", 0.3951, 0.3228, 0.9436], ["Ta", 0.2379, 0.4469, 0.7937], ["Si", 0.8975, 0.4001, 0.7892], ["O", 0.8396, 0.053, 0.7763], ["O", 0.137, 0.5997, 0.7216], ["O", 0.3544, 0.6997, 0.8729], ["O", 0.0736, 0.7673, 0.7672], ["Si", 0.3159, 0.7684, 0.6414], ["N", 0.1307, 0.7289, 0.8206], ["Si", 0.826, 0.8601, 0.8332], ["Si", 0.7451, 0.3305, 0.7363], ["O", 0.3289, 0.7189, 0.9673], ["Si", 0.3241, 0.0574, 0.7036], ["N", 0.6682, 0.5075, 0.89], ["N", 0.7071, 0.6426, 0.8745], ["O", 0.0511, 0.4093, 0.6666], ["O", 0.5072, 0.4814, 0.9564], ["Si", 0.4749, 0.7683, 0.8967], ["Ta", 0.5767, 0.7006, 0.7466], ["Si", 0.4282, 0.3796, 0.6938], ["O", 0.0498, 0.1807, 0.6718], ["N", 0.2764, 0.6922, 0.6745], ["O", 0.9699, 0.9741, 0.9655], ["O", 0.1171, 0.2183, 0.8703], ["Ta", 0.9186, 0.0397, 0.9354], ["N", 0.8031, 0.8479, 0.918], ["N", 0.3336, 0.9552, 0.8646], ["O", 0.5711, 0.1719, 0.6645], ["Si", 0.1384, 0.6879, 0.7859], ["O", 0.606, 0.1225, 0.9151], ["Si", 0.6071, 0.1023, 0.6908], ["N", 0.6964, 0.8448, 0.6299], ["O", 0.0941, 0.1157, 0.9181], ["O", 0.4812, 0.8999, 0.6429], ["Si", 0.6064, 0.8777, 0.6553], ["O", 0.3517, 0.357, 0.7986], ["Si", 0.6374, 0.6777, 0.6445], ["O", 0.5204, 0.4869, 0.721], ["O", 0.4468, 0.2047, 0.9438], ["Si", 0.8529, 0.7846, 0.8906], ["Si", 0.1577, 0.3461, 0.6611], ["Si", 0.8431, 0.5374, 0.8894], ["O", 0.506, 0.0047, 0.9631], ["O", 0.1727, 0.0889, 0.8345], ["O", 0.8641, 0.4222, 0.9055], ["O", 0.63, 0.3512, 0.6237], ["O", 0.553, 0.3974, 0.673], ["O", 0.221, 0.0471, 0.7763], ["Si", 0.6885, 0.0762, 0.8925], ["Si", 0.9231, 0.3882, 0.6451], ["O", 0.5541, 0.776, 0.7801], ["Ta", 0.6532, 0.6969, 0.9404], ["O", 0.8669, 0.2686, 0.8109], ["O", 0.2073, 0.9593, 0.7266], ["O", 0.4545, 0.0272, 0.707], ["N", 0.6698, 0.5922, 0.7651], ["Si", 0.0356, 0.0731, 0.8527], ["N", 0.3136, 0.4385, 0.6819], ["N", 0.8574, 0.5246, 0.8012], ["O", 0.5103, 0.6578, 0.9113], ["O", 0.6912, 0.2854, 0.9618], ["O", 0.7741, 0.6679, 0.9631], ["O", 0.8439, 0.1345, 0.9041], ["O", 0.1842, 0.3369, 0.6285], ["O", 0.8997, 0.8847, 0.686], ["O", 0.005, 0.4738, 0.9612], ["Si", 0.6423, 0.3365, 0.6564], ["O", 0.3615, 0.6192, 0.8156], ["O", 0.979, 0.9329, 0.7538], ["O", 0.9904, 0.5194, 0.6241], ["N", 0.0185, 0.7077, 0.6821], ["O", 0.0845, 0.2565, 0.7973], ["N", 0.6394, 0.7638, 0.8331], ["O", 0.6188, 0.5144, 0.8199], ["O", 0.2762, 0.2616, 0.9683], ["Si", 0.1734, 0.2711, 0.9029], ["O", 0.2661, 0.109, 0.6242], ["Si", 0.117, 0.9207, 0.755], ["Si", 0.934, 0.7768, 0.6664], ["Si", 0.5661, 0.1595, 0.945], ["Ta", 0.3044, 0.7956, 0.8457], ["O", 0.7785, 0.6702, 0.6532], ["N", 0.8816, 0.1707, 0.9578], ["Si", 0.5114, 0.7727, 0.8131], ["Ta", 0.9479, 0.3445, 0.9323], ["O", 0.4232, 0.8354, 0.9208], ["O", 0.9394, 0.1112, 0.7251], ["O", 0.8069, 0.399, 0.6643], ["O", 0.7687, 0.4816, 0.7222], ["O", 0.2764, 0.7246, 0.7672], ["N", 0.4175, 0.6801, 0.7214], ["N", 0.2639, 0.481, 0.757], ["O", 0.3548, 0.2193, 0.7058], ["Si", 0.1273, 0.6601, 0.6912], ["N", 0.3549, 0.3338, 0.9088], ["Si", 0.9504, 0.6511, 0.8272], ["O", 0.4531, 0.4771, 0.8598], ["N", 0.7255, 0.8578, 0.7331], ["O", 0.2543, 0.001, 0.6737]]}, "definitions": "The barrier for holes is the channel's valence edge less the insulator's, and that for electrons is the insulator's conduction edge less the channel's. By our own rule, the glass's valence edge passes over one filled level for every 20 anions, which in oxides usually puts it 0.2 to 0.7 eV under the highest, and with nitrogen can put it further. Its conduction edge passes over up to as many empty levels that are spread over fewer than ten atoms.", "run_times": ["r²SCAN and HSE06 on the channel's crystal (4 atoms): 11 s on 16 vCPUs (Intel Xeon).", "melt, quench and vibrations of the glass with PET-MAD, 6 runs (113 atoms): 2,374 to 2,473 s each on 4 vCPUs (AMD EPYC).", "r²SCAN relaxation of the glass in the DFT code, 6 runs (113 atoms): 120 to 765 s each on 16 vCPUs (AMD EPYC, Intel Xeon).", "levels of the glass in the DFT code, once with HSE06 and twice with dielectric-dependent PBE0, 6 runs (113 atoms): 198 to 462 s each on 16 vCPUs (AMD EPYC, Intel Xeon).", "melt and quench of the insulator on the channel with PET-MAD, 10 runs (303 atoms): 1,534 to 1,923 s each on 16 vCPUs (AMD EPYC, Intel Xeon).", "r²SCAN relaxation of the stack in the DFT code, 10 runs (393 atoms): 356 to 1,031 s each on 16 vCPUs (AMD EPYC, Intel Xeon)."]}